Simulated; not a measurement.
{"formula": "Fe2GaAl", "space_group": "P4/mmm", "property": "magnetic ground state among collinear orders", "method": {"name": "r²SCAN", "program": "dft", "known_error": "On metals of V to Ni other than oxides and halides in our tests, it told rightly whether a magnet has a net moment or is an antiferromagnet in 82 of 96, made strong magnets' net moments 14% too large on average, and gave moments to 13 of 22 that have no magnetic order. Its competing phases and elements may have used any of our builds. Put on one zero, their energies agreed within 0.13 meV per atom in nine of ten, but about one magnetic run in fifty ended in another state."}, "notes": ["The moments are spins alone, and a site's is that within a sphere whose radius is about 0.4 of its atom's shortest bond.", "r²SCAN puts the magnetic metals Cr, Fe and Co too low in energy beside many of their compounds, so one that has been made can seem unstable, most of all where that element is among its competing phases.", "Plain r²SCAN's moments in the antiferromagnetic metals that we tested were about right where the measured ones are large, but 1 to 2 μB too high where those are about 2 μB or less. Plain r²SCAN also gives moments, small or large, to many metals that have no magnetic order."], "caution": "Some of these results are doubtful; see the notes after them.", "values": {"magnetic_order": "antiferromagnetic", "kind_of_order_is_decided_in_this_method": true, "net_moment_μB_per_formula_unit": 0.0, "site_moments_μB": {"Fe": [2.54, -2.54]}, "list_of_orders": [{"order": "the ground state's order (spins opposed in none of the Fe–Fe pairs at 2.60 Å, none at 2.63 Å, none at 3.71 Å and all at 3.75 Å)", "energy_meV_per_magnetic_atom": -135}, {"order": "spins opposed in none of the Fe–Fe pairs at 2.60 Å, none at 2.63 Å, none at 3.71 Å and half at 3.75 Å", "energy_meV_per_magnetic_atom": -67}, {"order": "spins opposed in half of the Fe–Fe pairs at 2.60 Å, none at 2.63 Å, none at 3.71 Å and all at 3.75 Å", "energy_meV_per_magnetic_atom": -2.4}, {"order": "parallel spins", "energy_meV_per_magnetic_atom": 0}, {"order": "spins opposed in all of the Fe–Fe pairs at 2.60 Å, all at 2.63 Å, none at 3.71 Å and none at 3.75 Å", "energy_meV_per_magnetic_atom": 97}]}, "structure": {"cell": {"a": 5.226, "c": 7.5}, "sites": [["Fe", "8r", 0.2512, 0.2512, 0.2496], ["Ga", "1a", 0, 0, 0], ["Ga", "1b", 0, 0, 0.5], ["Ga", "2e", 0, 0.5, 0.5], ["Al", "1c", 0.5, 0.5, 0], ["Al", "1d", 0.5, 0.5, 0.5], ["Al", "2f", 0, 0.5, 0]], "relaxed_in": "r²SCAN", "starting_structure": "a calculated one from the Open Quantum Materials Database"}, "ground_state": {"method": "r²SCAN", "program": "dft", "energy_above_hull_meV_per_atom": 5}, "notes_on_the_results": {"notes": ["By their coarse meshes of k-points, the list's energies can be several meV off.", "The crystal's relaxation began in space group Pm-3m with 16 atoms in the primitive cell, and didn't keep that symmetry.", "Spins are parallel out to 3.71 Å, and opposed in all of the Fe–Fe pairs at 3.75 Å and in all at 4.57 Å. The spins form alternating (001) layers, 3.8 Å apart. In the usual cubic axes of the undistorted crystal, they are (100) layers.", "This is the lowest state found from 54 collinear starts. The list's distances and energies, per Fe, are from rougher runs with fewer k-points, on one structure close to the final one. With the two compared states relaxed and with the full k-points, this state lies 136 meV per Fe below parallel spins. The list leaves out further states.", "Parallel spins end 243 meV per Fe lower from a later start than from their first one, which may come from another structure, other moments or another filling of the orbitals."]}}